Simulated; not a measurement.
{"formula": "Ca8Rh2Zn", "space_group": "Cm", "property": "relaxed structure and formation energy", "method": {"name": "r²SCAN", "program": "dft", "known_error": "On alloys and other crystals with few anions or none in our tests, it missed measured formation enthalpies by 0.05 eV per atom and volumes by 1.5% on average. Its competing phases and elements may have used any of our builds. Put on one zero, their energies agreed within 0.13 meV per atom in nine of ten, but about one magnetic run in fifty ended in another state."}, "notes": ["The hull is built from a list of measured and predicted phases of these elements, in the same method. Most of those were relaxed by a learned potential and then loosely by DFT, which in a few left the potential's cell as it was.", "In our tests the cohesive energies of 22 transition metals missed by 0.4 eV per atom on average, and a compound carries its elements' errors in proportion.", "The states at the Fermi level are averaged over about 0.1 eV.", "A label such as Ca1 counts that element's sites, in the structure's order.", "The formation energy is relative to fcc Ca, fcc Rh and hcp Zn.", "Our list of phases has no other structure of this formula, so none was compared."], "values": {"formation_energy_eV_per_atom": -0.208, "energy_above_hull_meV_per_atom": 68, "cohesive_energy_eV_per_atom": 2.85, "band_gap_eV": 0.0, "states_at_fermi_level_per_eV_per_atom": 0.57, "unenhanced_sommerfeld_coefficient_mJ_per_K2_per_mol_of_atoms": 1.34, "density_g_per_cm3": 2.95, "volume_Å3_per_atom": 30.33, "magnetic_order": "none", "dimensions_of_bonding": 3, "is_polar": true, "nearest_neighbours_Å": {"Ca–Rh": 2.9, "Ca–Zn": 3.18}, "neighbours": {"Ca1 and Ca2": "2 Rh at 3.02 to 3.05 Å, 1 Zn at 3.29 to 3.36 Å and 10 Ca at 3.53 to 4.08 Å", "Ca3": "2 Rh at 3.12 and 3.15 Å, 1 Zn at 3.18 Å and 8 Ca at 3.54 to 3.92 Å", "Ca4 and Ca5": "2 Rh at 2.90 to 2.92 Å (109 to 110° apart), 7 Ca at 3.36 to 3.72 Å and 1 Zn at 3.30 to 3.38 Å", "Rh": "8 Ca at 2.90 to 3.15 Å [square antiprism]", "Zn": "8 Ca at 3.18 to 3.38 Å"}, "lowest_mixture_of_other_formulas": [{"formula": "Ca5Rh", "space_group": "Pnma", "share_of_atoms": 0.545, "formation_energy_eV_per_atom": -0.215, "structure_is_from": "the Materials Project"}, {"formula": "Ca3RhZn2", "space_group": "Pnma", "share_of_atoms": 0.273, "formation_energy_eV_per_atom": -0.379, "structure_is_from": "Alexandria"}, {"formula": "Ca3Rh", "space_group": "Pnma", "share_of_atoms": 0.182, "formation_energy_eV_per_atom": -0.305, "structure_is_by_analogy": true}], "energy_above_that_mixture_meV_per_atom": 68}, "structure": {"cell": {"a": 8.883, "b": 13.118, "c": 5.926, "beta": 104.94}, "sites": [["Ca", "2a", 0, 0, 0], ["Ca", "2a", 0.2463, 0, 0.5894], ["Ca", "4b", 0.1196, 0.2638, 0.7888], ["Ca", "4b", 0.3204, 0.3645, 0.3739], ["Ca", "4b", 0.4206, 0.1362, 0.2009], ["Rh", "4b", 0.1215, 0.1858, 0.2916], ["Zn", "2a", 0.6189, 0, 0.9088]], "relaxed_in": "r²SCAN", "before_relaxation": {"source": "a calculated one from the Alexandria database", "space_group": "Cm", "cell": {"a": 8.947, "b": 13.18, "c": 5.894, "beta": 104.85}, "sites": [["Ca", "2a", 0, 0, 0], ["Ca", "2a", 0.2436, 0, 0.5907], ["Ca", "4b", 0.1183, 0.2622, 0.7905], ["Ca", "4b", 0.3192, 0.3651, 0.3759], ["Ca", "4b", 0.4195, 0.1354, 0.2015], ["Rh", "4b", 0.1204, 0.1856, 0.2926], ["Zn", "2a", 0.6176, 0, 0.9049]]}}, "notes_on_the_results": {"notes": ["DFT reaches this structure both by itself and after a learned potential has taken the relaxation's first steps. No distortion of lower symmetry was looked for, except any that an order of spins or orbitals brings, so the crystal may be unstable against one.", "No moments survive from a start with parallel spins. The first, coarse run had moments, which died in the relaxation."]}, "run_times": {"relaxation_and_ground_state": ["The learned potential PET-MAD, first guess at the structure, which DFT may not use (11 atoms): 16 s on 4 vCPUs (AMD EPYC).", "r²SCAN single point, 3 runs (11 atoms): from 26 s (96 k-points, light settings) to 45 s (30 k-points, spin-polarised) on 4 vCPUs, summing to 1.7 min.", "r²SCAN single point, 2 runs (11 atoms): 16 s (324 k-points) and 39 s (96 k-points, spin-polarised, light settings) on 16 vCPUs.", "r²SCAN relaxation, 2 runs (11 atoms): 6 s (54 k-points, 3 steps) and 2.2 min (135 k-points, spin-polarised, 5 steps) on 16 vCPUs (AMD EPYC).", "r²SCAN single point with band energies (11 atoms, 150 k-points, bands at 219 k-points): 52 s on 16 vCPUs (Intel Xeon).", "Together these used 73 vCPU-minutes."]}}